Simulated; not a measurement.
{"formula": "Rb3Dy3HfSe8", "space_group": "R-3m", "property": "band gap", "method": {"name": "HSE06, without phonons or spin–orbit coupling, but for the values that name the coupling", "program": "our DFT code", "known_error": "In our tests on six semiconductors with 4f electrons in the core, HSE06's gap was narrower than the measured one, mostly an edge of absorption, by 0.35 eV on average and by up to 0.6."}, "notes": ["Real 4f levels can lie within the gap, and absorb light below it.", "The remaining notes are on the crystal's structure and ground state.", "Dy is calculated as trivalent, with its 4f electrons held in the core, so their moment and levels are left out. Its PAW file is pslibrary's, regenerated with an added f projector that was set by agreement with VASP.", "The ground state's values with spin–orbit coupling are our DFT code's without it, plus the changes that VASP finds in r²SCAN, since our DFT code can't add it with our PAW files that hold 4f electrons in the core."], "caution": "The crystal's structure or ground state is in some doubt; see the notes after the results.", "values": {"band_gap_eV": 2.29, "gap_type": "direct", "valence_top_at": "Γ", "conduction_bottom_at": "Γ", "least_direct_gap_eV": 2.29, "band_gap_with_spin_orbit_eV": 2.12, "least_direct_gap_with_spin_orbit_eV": 2.12}, "structure": {"cell": {"a": 8.162, "c": 24.14}, "sites": [["Rb", "9d", 0.5, 0, 0.5], ["Dy", "9e", 0.5, 0, 0], ["Hf", "3a", 0, 0, 0], ["Se", "6c", 0, 0, 0.2677], ["Se", "18h", 0.1585, 0.8415, 0.0633]], "relaxed_in": "r²SCAN+rVV10", "starting_structure": "a calculated one from the Alexandria database"}, "ground_state": {"method": "r²SCAN+rVV10", "program": "our DFT code", "energy_above_hull_meV_per_atom": 6, "band_gap_eV": 1.83, "band_gap_with_spin_orbit_eV": 1.65, "magnetic_order_without_4f_moments": "none"}, "notes_on_the_results": {"notes": ["The gap with spin–orbit coupling is HSE06's, less the 0.17 eV that the coupling takes from the gap in VASP's r²SCAN on this structure. That is only an estimate, and may be too wide, since VASP's band edges weren't searched for. The least direct gap with it is estimated in the same way. The coupling can't be added in our DFT code, since our PAW files with 4f electrons in the core are only scalar-relativistic.", "The remaining notes are on the crystal's structure and ground state.", "The ground state's band edges weren't searched for again with spin–orbit coupling, so its gap with that may be too wide."]}, "run_times": {"this_property": ["Our DFT code, HSE06 single point with band energies (15 atoms, 25 k-points, bands at 2 k-points): 2.1 min on 16 vCPUs (Intel Xeon)."]}}